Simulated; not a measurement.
{"material": "Pt(001) on HfGeO₄(001) (scheelite structure)", "family": "metal films on oxides and halides", "design": {"metal": "Pt(001)", "substrate": "HfGeO4(001)"}, "interface": "Pt(001) on HfGeO₄(001) (scheelite structure)", "metal_structure": "fcc", "model": "A clean film on a clean face, at 0 K. It is strained to a common cell with at least six of its atoms to a layer, and never to a smaller one or a multiple of that, even where the two lattices match, so it usually meets the face at many different sites. The work of adhesion is the work to part them, or twice the metal's surface energy if that is less. The contact angle follows from it by the Young–Dupré equation.", "method": "r²SCAN+rVV10 with PAW at 450 eV, in the DFT code. The learned potential PET-MAD searched for the face's reconstruction and the film's placing, and DFT relaxed the lowest that it found, with the ceramic's lower half held and the film's outer layers rigid. There is no dipole correction. Each material's crystal and surface energy, and an insulator's band edges, were calculated once beforehand, and aren't among this design's timed runs.", "check_against_measurements": {"summary": "The work of adhesion was compared with published wetting, mostly read at second hand (Harding 1970, Ogino 1973, Li 1992, Gladkikh 2015, and others). Nearly all is of liquid drops, whose works were divided by 0.78, the median ratio of the liquids' measured tensions to the calculated surface energies. On 46 pairs, changes were 0.73 J/m² off, against 0.84 for predicting none, but changes of substrate alone were no better than predicting none, and Fe, Co and Ni on silica came out about 1 J/m² too low. So the least change is supported only for a change of metal. A single contact angle, fitted to all pairs, does better, at 0.60. Pairs that reacted in the laboratory were left out, though some are allowed here, such as Ti on MgO. The angle was not scored, and the height and the barrier are unchecked. Three pairs that were found later, on Y₂O₃ and BaTiO₃, were missed by 0.4 to 0.6 J/m², and leave those figures nearly as they are. Only 16 of the listed crystals were compared, so the rest are unchecked, as are films of Sb, Bi and compounds.", "properties": {"work of adhesion": {"bar": "missed, with an error in a change of 0.73 J/m² where at most 0.45 was allowed, and 73% of signs right where 80% were needed", "least_change_taken_as_resolved": "0.8 J/m²"}}, "failed": {"a work of adhesion's change between two substrates": "an error in a change of 0.68 J/m², against a bar of 0.45 and 0.60 for predicting no change"}}, "known_limit": "The work to part is the strained film's, while the metal's surface energy is the unstrained one. The contact angle, the cap on the work of adhesion and any interface energy therefore mix the two, and may be biased where the strain changes the film's area by over 5%, as it does in this cell. The size of that bias wasn't calculated.", "work_of_adhesion_J_per_m2": 0.98, "work_to_part_J_per_m2": 0.98, "work_to_part_before_sides_relax_J_per_m2": 1.53, "work_to_part_by_PET_MAD_J_per_m2": 0.46, "given_back_as_sides_relax_J_per_m2": {"film": 0.11, "ceramic": 0.44}, "contact_angle_degrees": 127, "metal_surface_energy_J_per_m2": 2.5, "ceramic_surface_energy_mean_of_both_faces_J_per_m2": 1.44, "first_layer_above_highest_ceramic_atom_angstrom": 2.08, "first_layer_to_nearest_ceramic_atom": {"Pt–O": {"least_angstrom": 2.12, "mean_angstrom": 2.5, "film_atoms": 13, "film_atoms_near_the_least": 7, "near_means_within_angstrom": 0.35}, "Pt–Hf": {"least_angstrom": 2.94, "mean_angstrom": 3.55, "film_atoms": 13, "film_atoms_near_the_least": 4, "near_means_within_angstrom": 0.35}, "Pt–Ge": {"least_angstrom": 2.42, "mean_angstrom": 3.37, "film_atoms": 13, "film_atoms_near_the_least": 1, "near_means_within_angstrom": 0.35}}, "in_the_top_angstrom_of_a_cell_of_the_bare_face": "2 O, 1 Ge and 1 Hf", "area_angstrom2": 93.9, "film_principal_strains": [-0.0317, -0.0317], "angle_as_laid_between_film_shortest_in_plane_bond_and_face_shortest_repeat_degrees": 33.7, "k_mesh": [3, 3, 1], "electron_barrier_with_HSE06_edges_eV": 2.42, "ceramic_HSE06_gap_on_its_mesh_eV": 6.27, "barrier_range_over_the_middle_atoms_eV": 0.29, "barrier_definition": "The bulk's HSE06 conduction edge, lined up on the electrostatic potential at the slab's middle atoms, less the slab's r²SCAN+rVV10 Fermi level. The range is the span of those atoms' line-ups. That span is between single sites of a thin, relaxed slab, and isn't the mean's error. In 173 test designs the innermost atoms alone moved the mean by at most about 0.25 eV.", "bulk_HSE06_and_r2SCAN_edges_seconds_on_16_CPUs": 67, "crystals": ["HfGeO₄ is indexed in I41/a, with a = 4.846 Å, c = 10.479 Å, as DFT relaxed it. It started from the Crystallography Open Database's entry 1001684, which PET-MAD relaxed first."], "structure_relaxed_by_PET_MAD": {"cell_angstrom": [[9.691, 0.0, 0.0], [0.0, 9.691, 0.0], [0.0, 0.0, 28.871]], "elements": ["O", "O", "O", "O", "O", "O", "O", "O", "Hf", "Hf", "Hf", "Hf", "Ge", "Ge", "Ge", "Ge", "O", "O", "O", "O", "O", "O", "O", "O", "O", "O", "O", "O", "O", "O", "O", "O", "Ge", "Ge", "Ge", "Ge", "Hf", "Hf", "Hf", "Hf", "O", "O", "O", "O", "O", "O", "O", "O", "O", "O", "O", "O", "O", "O", "O", "O", "Hf", "Hf", "Hf", "Hf", "Ge", "Ge", "Ge", "Ge", "O", "O", "O", "O", "O", "O", "O", "O", "O", "O", "O", "O", "O", "O", "O", "O", "Hf", "Hf", "Hf", "Hf", "Ge", "Ge", "Ge", "Ge", "O", "O", "O", "O", "O", "O", "O", "O", "Pt", "Pt", "Pt", "Pt", "Pt", "Pt", "Pt", "Pt", "Pt", "Pt", "Pt", "Pt", "Pt", "Pt", "Pt", "Pt", "Pt", "Pt", "Pt", "Pt", "Pt", "Pt", "Pt", "Pt", "Pt", "Pt", "Pt", "Pt", "Pt", "Pt", "Pt", "Pt", "Pt", "Pt", "Pt", "Pt", "Pt", "Pt", "Pt", "Pt", "Pt", "Pt", "Pt", "Pt", "Pt", "Pt", "Pt", "Pt", "Pt", "Pt", "Pt", "Pt"], "positions_angstrom": [[1.046, 1.183, 5.5], [1.046, 6.029, 5.5], [5.892, 1.183, 5.5], [5.892, 6.029, 5.5], [3.799, 3.662, 5.5], [3.799, 8.507, 5.5], [8.645, 3.662, 5.5], [8.645, 8.507, 5.5], [2.423, 4.845, 6.467], [2.423, 9.691, 6.467], [7.268, 4.845, 6.467], [7.268, 9.691, 6.467], [0.0, 2.422, 6.219], [0.0, 7.268, 6.219], [4.846, 2.422, 6.219], [4.846, 7.268, 6.219], [1.24, 3.304, 7.172], [1.24, 8.15, 7.172], [6.086, 3.304, 7.172], [6.086, 8.15, 7.172], [3.606, 1.541, 7.172], [3.606, 6.387, 7.172], [8.451, 1.541, 7.172], [8.451, 6.387, 7.172], [3.52, 4.006, 8.188], [3.52, 8.852, 8.188], [8.366, 4.006, 8.188], [8.366, 8.852, 8.188], [1.326, 0.839, 8.188], [1.326, 5.685, 8.188], [6.171, 0.839, 8.188], [6.171, 5.685, 8.188], [9.691, 9.691, 9.004], [9.691, 4.846, 9.004], [4.846, 9.691, 9.004], [4.846, 4.846, 9.004], [2.423, 2.423, 9.004], [2.423, 7.268, 9.004], [7.268, 2.423, 9.004], [7.268, 7.268, 9.004], [4.01, 1.3, 9.866], [4.01, 6.145, 9.866], [8.856, 1.3, 9.866], [8.856, 6.145, 9.866], [0.836, 3.546, 9.866], [0.836, 8.392, 9.866], [5.682, 3.546, 9.866], [5.682, 8.392, 9.866], [1.588, 1.335, 10.856], [1.591, 6.156, 10.814], [6.446, 1.309, 10.802], [6.41, 6.151, 10.79], [3.259, 3.51, 10.852], [3.253, 8.377, 10.816], [8.095, 3.535, 10.793], [8.128, 8.388, 10.798], [9.68, 2.451, 11.62], [9.708, 7.293, 11.621], [4.85, 2.388, 11.617], [4.834, 7.244, 11.62], [2.44, 9.705, 11.653], [2.399, 4.826, 11.655], [7.321, 9.706, 11.633], [7.225, 4.834, 11.614], [3.781, 0.82, 12.48], [3.723, 5.646, 12.503], [8.616, 0.864, 12.52], [8.505, 5.744, 12.447], [1.065, 4.01, 12.479], [1.124, 8.888, 12.508], [5.928, 3.979, 12.492], [6.034, 8.794, 12.456], [1.265, 1.565, 13.809], [1.131, 6.428, 13.458], [6.025, 1.535, 13.419], [5.957, 6.407, 13.491], [3.589, 3.262, 13.765], [3.735, 8.079, 13.47], [8.522, 3.304, 13.402], [8.593, 8.133, 13.506], [9.796, 9.697, 14.297], [9.58, 4.927, 14.13], [4.931, 9.62, 14.132], [4.794, 4.792, 14.233], [2.423, 2.437, 14.904], [2.431, 7.248, 14.361], [7.294, 2.4, 14.278], [7.258, 7.289, 14.307], [1.188, 3.907, 15.17], [1.525, 8.51, 15.154], [6.358, 3.658, 15.098], [6.386, 8.568, 15.166], [3.656, 0.984, 15.189], [3.373, 5.972, 15.143], [8.248, 1.192, 15.144], [8.13, 6.009, 15.166], [14.283, 10.689, 17.057], [8.342, 11.55, 17.164], [5.996, 12.966, 17.144], [12.108, 12.22, 17.33], [9.906, 13.711, 17.027], [7.632, 15.218, 17.234], [5.373, 16.666, 17.419], [13.522, 14.539, 17.042], [11.276, 15.968, 17.469], [9.107, 17.491, 17.407], [6.848, 9.223, 17.266], [12.84, 18.172, 17.451], [10.556, 10.014, 17.296], [4.999, 8.904, 19.367], [8.66, 9.678, 19.335], [6.413, 11.15, 19.208], [12.501, 10.436, 19.381], [10.236, 11.837, 19.33], [8.058, 13.284, 19.17], [5.863, 14.821, 19.316], [13.982, 12.718, 19.229], [11.707, 14.069, 19.368], [9.462, 15.538, 19.375], [7.253, 17.087, 19.389], [13.235, 16.285, 19.392], [10.95, 17.863, 19.403], [14.34, 10.752, 21.408], [8.376, 11.498, 21.408], [6.14, 12.989, 21.408], [12.104, 12.244, 21.408], [9.867, 13.734, 21.408], [7.631, 15.225, 21.408], [5.394, 16.716, 21.408], [13.594, 14.48, 21.408], [11.358, 15.971, 21.408], [9.122, 17.462, 21.408], [6.885, 9.262, 21.408], [12.849, 18.207, 21.408], [10.612, 10.007, 21.408], [5.021, 8.889, 23.371], [8.749, 9.634, 23.371], [6.512, 11.125, 23.371], [12.476, 10.38, 23.371], [10.24, 11.871, 23.371], [8.003, 13.362, 23.371], [5.767, 14.853, 23.371], [13.967, 12.616, 23.371], [11.731, 14.107, 23.371], [9.494, 15.598, 23.371], [7.258, 17.089, 23.371], [13.222, 16.344, 23.371], [10.985, 17.835, 23.371]]}, "structure_relaxed_by_DFT": {"cell_angstrom": [[9.691, 0.0, 0.0], [0.0, 9.691, 0.0], [0.0, 0.0, 28.871]], "elements": ["O", "O", "O", "O", "O", "O", "O", "O", "Hf", "Hf", "Hf", "Hf", "Ge", "Ge", "Ge", "Ge", "O", "O", "O", "O", "O", "O", "O", "O", "O", "O", "O", "O", "O", "O", "O", "O", "Ge", "Ge", "Ge", "Ge", "Hf", "Hf", "Hf", "Hf", "O", "O", "O", "O", "O", "O", "O", "O", "O", "O", "O", "O", "O", "O", "O", "O", "Hf", "Hf", "Hf", "Hf", "Ge", "Ge", "Ge", "Ge", "O", "O", "O", "O", "O", "O", "O", "O", "O", "O", "O", "O", "O", "O", "O", "O", "Hf", "Hf", "Hf", "Hf", "Ge", "Ge", "Ge", "Ge", "O", "O", "O", "O", "O", "O", "O", "O", "Pt", "Pt", "Pt", "Pt", "Pt", "Pt", "Pt", "Pt", "Pt", "Pt", "Pt", "Pt", "Pt", "Pt", "Pt", "Pt", "Pt", "Pt", "Pt", "Pt", "Pt", "Pt", "Pt", "Pt", "Pt", "Pt", "Pt", "Pt", "Pt", "Pt", "Pt", "Pt", "Pt", "Pt", "Pt", "Pt", "Pt", "Pt", "Pt", "Pt", "Pt", "Pt", "Pt", "Pt", "Pt", "Pt", "Pt", "Pt", "Pt", "Pt", "Pt", "Pt"], "positions_angstrom": [[1.046, 1.183, 5.5], [1.046, 6.029, 5.5], [5.892, 1.183, 5.5], [5.892, 6.029, 5.5], [3.799, 3.662, 5.5], [3.799, 8.507, 5.5], [8.645, 3.662, 5.5], [8.645, 8.507, 5.5], [2.423, 4.845, 6.467], [2.423, 9.691, 6.467], [7.268, 4.845, 6.467], [7.268, 9.691, 6.467], [0.0, 2.422, 6.219], [0.0, 7.268, 6.219], [4.846, 2.422, 6.219], [4.846, 7.268, 6.219], [1.24, 3.304, 7.172], [1.24, 8.15, 7.172], [6.086, 3.304, 7.172], [6.086, 8.15, 7.172], [3.606, 1.541, 7.172], [3.606, 6.387, 7.172], [8.451, 1.541, 7.172], [8.451, 6.387, 7.172], [3.52, 4.006, 8.188], [3.52, 8.852, 8.188], [8.366, 4.006, 8.188], [8.366, 8.852, 8.188], [1.326, 0.839, 8.188], [1.326, 5.685, 8.188], [6.171, 0.839, 8.188], [6.171, 5.685, 8.188], [9.691, 9.691, 9.004], [9.691, 4.846, 9.004], [4.846, 9.691, 9.004], [4.846, 4.846, 9.004], [2.423, 2.423, 9.004], [2.423, 7.268, 9.004], [7.268, 2.423, 9.004], [7.268, 7.268, 9.004], [4.01, 1.3, 9.866], [4.01, 6.145, 9.866], [8.856, 1.3, 9.866], [8.856, 6.145, 9.866], [0.836, 3.546, 9.866], [0.836, 8.392, 9.866], [5.682, 3.546, 9.866], [5.682, 8.392, 9.866], [1.592, 1.331, 10.833], [1.59, 6.16, 10.789], [6.435, 1.312, 10.79], [6.41, 6.14, 10.771], [3.253, 3.516, 10.829], [3.254, 8.38, 10.79], [8.105, 3.534, 10.787], [8.13, 8.401, 10.782], [9.7, 2.447, 11.661], [9.709, 7.303, 11.636], [4.834, 2.395, 11.652], [4.836, 7.244, 11.631], [2.443, 9.702, 11.65], [2.396, 4.833, 11.648], [7.319, 9.718, 11.633], [7.228, 4.828, 11.618], [3.787, 0.808, 12.458], [3.726, 5.645, 12.473], [8.6, 0.877, 12.517], [8.489, 5.762, 12.442], [1.053, 4.036, 12.454], [1.118, 8.898, 12.485], [5.937, 3.976, 12.49], [6.051, 8.789, 12.45], [1.242, 1.588, 13.719], [1.118, 6.436, 13.412], [6.021, 1.527, 13.396], [5.938, 6.404, 13.454], [3.595, 3.264, 13.698], [3.748, 8.087, 13.411], [8.513, 3.329, 13.39], [8.612, 8.146, 13.483], [9.8, 9.722, 14.321], [9.573, 4.949, 14.144], [4.937, 9.611, 14.147], [4.778, 4.794, 14.252], [2.413, 2.439, 14.865], [2.44, 7.251, 14.297], [7.278, 2.416, 14.253], [7.257, 7.292, 14.24], [1.193, 3.89, 15.09], [1.579, 8.539, 15.07], [6.325, 3.638, 15.095], [6.408, 8.558, 15.123], [3.646, 1.006, 15.104], [3.342, 5.97, 15.069], [8.229, 1.222, 15.126], [8.086, 6.0, 15.112], [14.308, 10.684, 16.993], [8.418, 11.538, 17.172], [6.07, 12.937, 17.174], [12.103, 12.215, 17.279], [9.904, 13.765, 16.986], [7.628, 15.255, 17.196], [5.349, 16.662, 17.358], [13.589, 14.464, 17.051], [11.321, 15.976, 17.389], [9.131, 17.496, 17.334], [6.867, 9.207, 17.22], [12.835, 18.185, 17.359], [10.569, 10.013, 17.161], [4.995, 8.902, 19.291], [8.685, 9.664, 19.279], [6.438, 11.127, 19.164], [12.472, 10.404, 19.296], [10.212, 11.854, 19.258], [8.023, 13.322, 19.165], [5.798, 14.81, 19.267], [13.965, 12.645, 19.222], [11.712, 14.066, 19.292], [9.473, 15.546, 19.286], [7.246, 17.075, 19.314], [13.213, 16.29, 19.316], [10.956, 17.864, 19.32], [14.32, 10.744, 21.317], [8.356, 11.489, 21.317], [6.12, 12.98, 21.317], [12.084, 12.235, 21.317], [9.847, 13.726, 21.317], [7.611, 15.217, 21.317], [5.374, 16.708, 21.317], [13.575, 14.471, 21.317], [11.338, 15.962, 21.317], [9.102, 17.453, 21.317], [6.866, 9.253, 21.317], [12.829, 18.199, 21.317], [10.593, 9.998, 21.317], [5.002, 8.88, 23.28], [8.729, 9.626, 23.28], [6.493, 11.117, 23.28], [12.457, 10.371, 23.28], [10.22, 11.862, 23.28], [7.984, 13.353, 23.28], [5.747, 14.844, 23.28], [13.948, 12.608, 23.28], [11.711, 14.098, 23.28], [9.475, 15.59, 23.28], [7.238, 17.08, 23.28], [13.202, 16.335, 23.28], [10.966, 17.826, 23.28]]}, "run_times": ["search of a film's placings with PET-MAD (148 atoms): 111 s on 16 vCPUs (AMD EPYC).", "r²SCAN+rVV10 relaxation of a slab, 5 runs (52 to 148 atoms): 79 to 1,067 s each on 16 vCPUs (AMD EPYC, Intel Xeon).", "r²SCAN+rVV10 levels of a slab (148 atoms): 185 s on 16 vCPUs (AMD EPYC)."]}